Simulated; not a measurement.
{"formula": "BaSnO3", "space_group": "Pm-3m", "property": "barrier to an ion's migration", "of": {"ion": "Ba", "charge": 2, "mechanism": "interstitial", "path": "the easiest"}, "method": {"name": "HSE06 in a supercell, on paths from nudged elastic bands in the learned potential PET-MAD", "program": "The DFT code, with UPET 0.3.1 and ASE 3.30 for the paths", "known_error": "In our tests on 21 barriers of charged defects in insulators, nearly all of them vacancies, HSE06 missed the measured one by 0.16 eV on average and was too low in 17, where r²SCAN missed by 0.13 eV."}, "notes": ["The barrier is the least energy, above the lowest form of one isolated interstitial, at which the hops that were found join into an endless path. The energy to make the interstitial, its binding to other defects, and zero-point motion are left out.", "The supercell has 80 atoms and repeats every 11.7 Å, with the crystal's lattice held. The interstitial is made by adding Ba²⁺, against a uniform background charge, so no polaron goes with it. The lattice is r²SCAN's, and HSE06's own could give another barrier. The potential has no notion of charge, so its own energies may be those of another charge.", "The potential's own figures, the hops' lengths, the neighbours at the saddle and the size corrections come from structures that the learned potential PET-MAD relaxed and DFT didn't. The potential was trained on r²SCAN, and has no notion of charge.", "Each energy has its own size correction, for the strain between the defect and its periodic copies, which the potential finds in a cell of 320 atoms.", "HSE06 samples the supercell's whole zone with one special k-point.", "The search follows a limited number of forms and hops, and can miss a lower path.", "Fixed settings of the search for hops, unless a run says otherwise: BFGS relaxes the defect's forms to 0.015 eV/Å or for 150 steps, whichever comes first. Each hop is first relaxed halfway along, in up to 5 of the roomiest ways past the atoms in between. Only hops that may bear on a barrier, and a few more, get a band, by one of those ways. Another way gets one only if its middle lies below that band's top, so a lower way can be missed. A band starts with 5 to 9 images between its ends, and has springs of 1 eV/Å² and the improved tangent. FIRE moves it to 0.3 eV/Å or for 25 steps, and then, with its top image climbing and looser limits for the others, to 0.04 eV/Å or for 80 steps. A band that passes a resting place is split there. A top image that hasn't settled is then moved on its own, by BFGS. A hop is given up if its ends relax to other places, if over 0.12 eV/Å is left on its top image, or if an atom jumps over 2.2 Å between images. In a larger cell BFGS relaxes each form and saddle to 0.01 eV/Å or for 110 steps, with a saddle kept from moving along its unstable mode, or along its band if none is found. It counts as lost there if its fastest atom's distance to one of its 4 nearest neighbours changes by over 0.3 Å. Any band still running 120 minutes into the search is stopped, and so is any relaxation at 180 minutes.", "Fixed settings of the denser bands in PET-MAD: up to 12 hops that still have no saddle, and may decide the easiest path or the barrier that was asked for, get such bands from two starts, and keep the lower. Those have 7 to 35 images between their ends, whatever number the run has set, and springs of 5 eV/Å². FIRE moves them whole for up to 250 steps, and only then do their top images climb, by BFGS. They are given up 220 minutes into the search, and in this potential the search's other two limits on time are 180 minutes longer than usual.", "Fixed settings of DFT's correction of a hop: it takes up to 10 quasi-Newton steps, which start from the potential's force constants and move no atom over 0.2 Å. They end once the next is predicted to change the energy by under 0.02 eV, or 0.06 after the last that is allowed, and that change is added. A saddle whose first forces reach 0.15 eV/Å (rms) is also tested by a step off it, if any step is left. HSE06 takes its own such steps after the semilocal functional's, from that one's geometry and force constants wherever it has settled the cell.", "The values leave out spin–orbit coupling.", "The remaining notes are on the crystal's structure and ground state.", "The gap of an oxide of Zn, Cd, In or tetravalent Sn in r²SCAN is often half the real one."], "caution": "Some of these results are doubtful; see the notes after them.", "structure": {"cell": {"a": 4.131}, "sites": [["Ba", "1a", 0, 0, 0], ["Sn", "1b", 0.5, 0.5, 0.5], ["O", "3c", 0, 0.5, 0.5]], "relaxed_in": "r²SCAN", "starting_structure": "a calculated one from the Open Quantum Materials Database"}, "values": {"barrier_eV": 0.7, "path_crosses_the_crystal": "along ⟨100⟩, or along a like direction in a separate row", "hops_calculated_in_DFT": [{"between": "two like forms of the interstitial", "atoms_move_by_Å": [1.44, 1.35, 1.34], "saddle_above_the_lowest_form_eV": 0.7}], "neighbours_of_the_ion_that_moves_farthest": {"at_the_limiting_saddle": "4 O at 2.38 Å and 4 Sn at 3.05 Å", "nearest_other_atom_there": "Ba at 2.85 Å", "nearest_O_there_had_they_not_moved": "2.07 Å"}, "size_correction_in_the_barrier_eV": 0.0, "by_the_learned_potential_alone": {"barrier_eV": 0.66, "energies_along_the_limiting_hop_without_size_correction_eV": [0.0, 0.15, 0.51, 0.66, 0.39, 0.08, 0.0], "limiting_hop_bows_by_Å": 0.0}}, "ground_state": {"method": "r²SCAN", "program": "dft", "energy_above_hull_meV_per_atom": 0, "magnetic_order": "none"}, "notes_on_the_results": {"notes": ["As the potential relaxes it, without DFT, the interstitial is a pair of Ba atoms 2.69 Å apart, in place of one on a site of Ba.", "For the interstitial and the saddle, DFT's energy is that of a structure which the potential relaxed and DFT didn't, since DFT's forces on it were already small.", "For comparison, r²SCAN by the DFT code puts the limiting saddle 0.69 eV above the same form of the interstitial, with the same correction for the cell's size, where HSE06 has 0.70. r²SCAN's forces were already small for the interstitial and the saddle, which it left as the potential had relaxed them.", "On the interstitial and the saddle as the potential had relaxed them, HSE06 found forces of 0.06 and 0.07 eV/Å (rms), for which the change from relaxing, under 0.02 eV, was only estimated.", "Of 3 candidate hops, the potential has a finished band for 2. The search dropped 1 of the 3 beforehand, for lying over about 5 eV halfway or for sliding to another resting place. With no correction for the cell's size, it has the limiting hop's top at 0.66 eV. The lowest hop that this calculation left to the potential is one in which the interstitial only turns in place, 2 atoms moving by 1.91 and 1.90 Å, with its top at 2.01 eV.", "HSE06's barrier was sought only for the easiest path. In the semilocal functional, the easiest path takes 0.69 eV, and joining hops into one network in all three directions takes 1.79 eV, by a calculation that rests partly on structures which only the potential relaxed.", "In the supercell the potential has 0.66 eV for the saddle that limits its own easiest path, and on the same structures, with no atom moved, a second potential, PET-OMat, has 0.69 eV.", "The remaining notes are on the crystal's structure and ground state.", "The crystal's relaxation began in space group I4/mcm with 10 atoms in the primitive cell, and ended within 0.03 Å of the higher symmetry of space group Pm-3m."]}, "run_times": {"this_property": ["HSE06 single point, 3 runs: from 6 s (5 atoms, 5×5×5 k-mesh) to 1.7 min (81 atoms, 1 k-point, charged cell) on 16 vCPUs (Intel Xeon), summing to 3.0 min.", "The learned potential PET-MAD, relaxations and nudged elastic bands for an interstitial's hops, then single points of the smaller cell in PET-OMat (81 atoms, at least 2 paths, minima and saddles relaxed again with 321 atoms): 5.2 min on 16 vCPUs (AMD EPYC).", "The learned potential PET-MAD, finite-difference Hessian to precondition DFT's steps, 2 runs (81 atoms): 82 to 93 s each on 4 vCPUs (Intel Xeon).", "r²SCAN single point, 2 runs (81 atoms, 1 k-point, charged cell): 20 s each on 4 vCPUs (Intel Xeon).", "Together these used 2.4 vCPU-hours."]}}